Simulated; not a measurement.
{"formula": "Ca2Zn", "space_group": "I4/mcm", "property": "electric field gradients and quadrupole couplings", "method": {"name": "r²SCAN", "program": "dft", "known_error": "In our tests on 74 crystals, 83 quadrupole couplings of various elements lay typically 10% from the measured ones, and within 25% four times in five, though small ones can be far off."}, "notes": ["The gradients are for atoms at rest. Vzz is the tensor's principal value of largest size. A coupling is the size of eQVzz/h, for the isotope's tabulated quadrupole moment Q (Stone, IAEA, INDC(NDS)-0833, 2021)."], "caution": "Some of these results are doubtful; see the notes after them.", "values": {"sites": {"Ca": {"Vzz_1e21_V_per_m2": 2.22, "asymmetry": 0.32, "isotope": "43Ca", "quadrupole_coupling_size_MHz": 2.19, "highest_NQR_line_MHz": 0.463}, "Zn": {"Vzz_1e21_V_per_m2": 0.74, "asymmetry": 0.0, "Vzz_axis": "along c (towards a neighbouring Zn)", "isotope": "67Zn", "quadrupole_coupling_size_MHz": 2.19, "highest_NQR_line_MHz": 0.658}}}, "structure": {"cell": {"a": 7.481, "c": 6.65}, "sites": [["Ca", "8h", 0.1762, 0.6762, 0], ["Zn", "4a", 0, 0, 0.25]], "relaxed_in": "r²SCAN", "starting_structure": "a calculated one from the Alexandria database"}, "ground_state": {"method": "r²SCAN", "program": "dft", "energy_above_hull_meV_per_atom": 14, "magnetic_order": "none"}, "notes_on_the_results": {"notes": ["At Zn, a coarser mesh of k-points changes the gradient by 8%.", "At Ca, a coarser mesh of k-points may change the gradient by up to a quarter, or by 0.04 × 10²¹ V/m² where it is small.", "The remaining notes are on the crystal's structure and ground state.", "The crystal lies 14 meV per atom above another structure of this formula, one built by analogy with a form of Ba₂Zn, in space group I4/mmm."]}, "run_times": {"this_property": ["r²SCAN single point with electric field gradients (6 atoms, 13×13×13 k-mesh): 8 s on 16 vCPUs (AMD EPYC).", "r²SCAN single point with electric field gradients (6 atoms, 10×10×10 k-mesh): 15 s on 4 vCPUs (AMD EPYC).", "Together these used 3.1 vCPU-minutes."]}}